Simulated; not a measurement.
{"formula": "NaMnF3", "space_group": "R3c", "property": "refractive index and optical absorption", "method": {"name": "r²SCAN+U by independent particles, moved to HSE06's gap, without excitons, local fields, phonons or spin–orbit coupling", "program": "dft", "known_error": "We have no test on magnets, and in our tests on 54 other crystals with direct gaps over 1.2 eV, it missed the refractive index measured below the gap by 3% on average."}, "notes": ["In a magnet one shift for all transitions is crude, and those within an ion's own shell, which colour many such crystals, are missing.", "The onsets share the error of HSE06's gap. We have no test on such salts of divalent manganese, and in our tests on ten ionic halides without moments, to which it gave 4 to 6 eV, HSE06 was 1.1 to 2.6 eV narrower than the measured band gap.", "The remaining notes are on the crystal's structure and ground state.", "In our tests on five chlorides and bromides, the gap in r²SCAN with a U was up to 1.5 eV too narrow. We have tested no fluoride, whose gap may be several eV too narrow.", "r²SCAN+U can choose the wrong magnetic order, or give one to a crystal that really has none."], "values": {"refractive_index_at_long_wavelengths": 1.43, "electronic_permittivity": 2.06, "refractive_index_at_589_nm": 1.44, "birefringence_at_long_wavelengths": 0.002, "birefringence_at_589_nm": 0.002, "abbe_number": 70, "onset_of_direct_absorption_at_1_per_μm_eV": 5.96, "onset_above_band_gap_eV": 0.87, "onset_of_direct_absorption_at_10_per_μm_eV": 7.03, "direct_absorption_at_589_nm_per_μm": 0, "efficiency_of_an_ideal_solar_cell_0.5_μm_thick_by_direct_absorption_percent": 0.0}, "measured": ["Measured on NaMnF3 (Pnma): refractive index 1.425 (powder, at 589 nm, grain immersion in white light)."], "structure": {"cell": {"a": 5.587, "c": 14.459}, "sites": [["Na", "6a", 0, 0, 0], ["Mn", "6a", 0, 0, 0.2147], ["F", "18b", 0.0593, 0.353, 0.2852]], "relaxed_in": "r²SCAN+U (U = 1.7 eV on Mn)", "starting_structure": "a calculated one from the Open Quantum Materials Database"}, "ground_state": {"method": "r²SCAN+U", "program": "dft", "energy_above_hull_meV_per_atom": 0, "magnetic_order": "antiferromagnetic"}, "notes_on_the_results": {"notes": ["Every transition is moved up by 1.13 eV, which makes the least direct gap 5.16 eV, as in HSE06. The band gap in HSE06 is 5.09 eV, and without phonons nothing is absorbed between the two.", "The transition across r²SCAN+U's least direct gap, at Γ, is weak: its Kane energy 2|p|²/m is 0.02 eV, as a mean over polarisations (0.02 across c and 0.00 along c). That is summed over the 2 transitions within about 0.03 eV of the lowest. The first transition at that point whose mean Kane energy is 1 eV or more lies 3.05 eV higher.", "Direct absorption that is under 1 per μm, but can still matter in a thick piece, begins at the least direct gap of 5.16 eV.", "Some polarisation reaches 1 per μm at 5.93 eV, and at 6.02 eV all of them do, a spread of 0.09 eV. By axis, it is first reached at 5.93 eV across c and 6.02 eV along c.", "Up to 12 eV, the mean ε₂, smoothed by 0.1 eV, has peaks of 0.75 at 7.1 eV, 1.1 at 8.0 eV, 2.1 at 10.4 eV and 1.7 at 11.2 eV."]}, "run_times": {"this_property": ["HSE06 single point with band energies (10 atoms, 50 k-points, bands at 3 k-points, spin-polarised): 31 s on 16 vCPUs (Intel Xeon).", "r²SCAN+U single point with independent-particle optics (10 atoms, 7×7×7 k-mesh, 85 bands, k·p interpolation between the k-points, spin-polarised): 30 s on 16 vCPUs (Intel Xeon).", "r²SCAN+U single point with independent-particle optics (10 atoms, 7×7×7 k-mesh, 1 k-point for the optics, 28 empty bands, spin-polarised): 23 s on 16 vCPUs (Intel Xeon).", "Together these used 22 vCPU-minutes."]}}